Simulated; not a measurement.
{"formula": "Li2WO3(TeO3)", "space_group": "P2_1/c", "property": "relaxed structure and ground state", "method": {"name": "r²SCAN", "program": "dft", "spin_orbit_shift_from": {"band gap": "r²SCAN+SOC", "formation energy": "r²SCAN+SOC"}, "in_general": "The crystal is relaxed with density functional theory in a plane-wave PAW code, using r²SCAN, a meta-GGA functional, with spin. DFT starts from a learned potential's guess (PET-MAD or PET-OMat) where that lies near the starting structure, and from the starting structure too where the guess goes far. A few collinear magnetic orders are tried wherever a moment survives, and the relaxation keeps the starting symmetry unless such an order lowers it. All this is at 0 K, for perfectly ordered crystals, without zero-point energy, spin–orbit coupling, a Hubbard U or long-range dispersion forces.", "caveats": ["The edges weren't searched for, so the gap with spin–orbit coupling may be narrower."]}, "values": {"volume_Å3_per_atom": 12.21, "density_g_per_cm3": 5.73, "formation_energy_eV_per_atom": -2.013, "cohesive_energy_eV_per_atom": 5.06, "band_gap_eV": 4.02, "least_direct_gap_eV": 4.04, "formation_energy_with_spin_orbit_eV_per_atom": -2.002, "band_gap_with_spin_orbit_eV": 3.9, "magnetic_order": "none"}, "structure": {"cell": {"a": 5.39, "b": 12.977, "c": 8.507, "beta": 124.83}, "sites": [["Li", "4e", 0.0423, 0.0674, 0.2391], ["Li", "4e", 0.262, 0.1449, 0.0192], ["W", "4e", 0.4756, 0.0926, 0.7567], ["Te", "4e", 0.1805, 0.7041, 0.932], ["O", "4e", 0.1582, 0.0564, 0.7629], ["O", "4e", 0.1928, 0.6924, 0.7092], ["O", "4e", 0.2214, 0.2486, 0.6917], ["O", "4e", 0.3058, 0.0211, 0.1622], ["O", "4e", 0.314, 0.0928, 0.5087], ["O", "4e", 0.3299, 0.6569, 0.4678]], "relaxed_in": "r²SCAN", "starting_structure": "a measured one from the Crystallography Open Database", "before_relaxation": {"space_group": "P2_1/c", "cell": {"a": 5.395, "b": 12.944, "c": 8.527, "beta": 124.87}, "sites": [["Li", "4e", 0.043, 0.068, 0.2361], ["Li", "4e", 0.265, 0.146, 0.0212], ["W", "4e", 0.4721, 0.0929, 0.7549], ["Te", "4e", 0.1828, 0.7042, 0.9321], ["O", "4e", 0.1566, 0.0557, 0.7604], ["O", "4e", 0.1961, 0.6929, 0.7114], ["O", "4e", 0.2197, 0.2482, 0.6932], ["O", "4e", 0.3086, 0.0201, 0.1636], ["O", "4e", 0.3123, 0.0929, 0.5081], ["O", "4e", 0.331, 0.6574, 0.4691]]}}, "measured": ["Measured at 293 K: a = 5.395 Å, b = 12.944 Å, c = 8.527 Å and β = 124.87° (Nguyen and Halasyamani, Inorganic Chemistry, 2012; COD 4330276). The relaxed volume is the same. In the measured cell, the relaxed fractional coordinates put every atom within 0.03 Å of its measured place."], "notes_on_the_results": {"notes": ["Relaxed Li₂WO₃(TeO₃): space group P2_1/c, 40 atoms in the primitive cell, 12.21 Å³ per atom, 5.73 g/cm³", "Neighbours: Li1 has 5 O (4 at 1.92 to 2.11 and 1 at 2.69 Å) [1 more O at 3.03 Å]. Li2 has 5 O at 1.95 to 2.23 Å. W has 6 O (3 at 1.76 to 1.80 and 3 at 2.09 to 2.33 Å) [WO₆ octahedron, uneven bonds, angles 76 to 103°]. Te has 3 O (1 at 1.88, 1 at 1.93 and 1 at 1.94 Å) [TeO₃ trigonal pyramid]. O1 has 1 W at 1.80 Å and 2 Li at 1.93 and 2.23 Å. O2 has 1 Te at 1.94 Å, 1 W at 2.09 Å and 1 Li at 2.17 Å. O3 has 1 Te at 1.88 Å, 2 Li at 2.12 and 2.69 Å and 1 W at 2.33 Å. O4 has 1 W at 1.76 Å and 2 Li at 1.95 and 1.97 Å. O5 has 1 W at 1.76 Å and 1 Li at 1.92 Å. O6 has 1 Te at 1.93 Å, 2 Li at 2.11 and 2.14 Å and 1 W at 2.12 Å. The shortest Li–Li distance is 2.91 Å and Li–W 3.12 Å.", "Formation energy: −2.013 eV per atom, from bcc Li (space group Im-3m), bcc W (space group Im-3m), trigonal Te (space group P3_121) and O₂ molecules.", "Magnetism: no moments survive from a start with parallel spins.", "Band gap (r²SCAN): 4.02 eV, indirect, from Γ to a point near k = (0.02, 0.06, −0.41). The least direct gap is 4.04 eV, at Γ. Here k is in the reciprocal axes of the conventional cell.", "Band gap in r²SCAN, with spin–orbit coupling: 3.90 eV, against 4.02 eV without it. The edges weren't searched for, so the gap with it may be narrower. With it the least direct gap is 3.93 eV.", "In r²SCAN the coupling raises the formation energy by 0.011 eV per atom, to −2.002."]}, "run_times": {"this_calculation": ["The learned potential PET-MAD, first guess at the structure, which DFT may not use (40 atoms): 13 s on 4 vCPUs (Intel Xeon).", "r²SCAN single point, 2 runs (40 atoms): 18 s (80 k-points) and 65 s (20 k-points, spin-polarised) on 16 vCPUs.", "r²SCAN single point (40 atoms, 12 k-points): 20 s on 4 vCPUs (Intel Xeon).", "r²SCAN relaxation (40 atoms, 20 k-points, 9 steps): 73 s on 16 vCPUs (Intel Xeon).", "r²SCAN single point with band energies, 2 runs (40 atoms, 20 k-points): 17 s (bands at 22 k-points) and 62 s (bands at 80 k-points) on 16 vCPUs.", "r²SCAN+SOC single point with band energies (40 atoms, 12 k-points, bands at 12 k-points): 37 s on 16 vCPUs (Intel Xeon).", "Together these used 75 vCPU-minutes."]}}